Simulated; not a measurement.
{"formula": "CaSnO3", "space_group": "Pnma", "property": "relaxed structure and ground state", "method": {"name": "LDA", "program": "dft", "in_general": "The crystal is relaxed with density functional theory in a plane-wave PAW code, using LDA, the local density approximation, with spin. DFT starts from a learned potential's guess (PET-MAD or PET-OMat) where that lies near the starting structure, and from the starting structure too where the guess goes far. A few collinear magnetic orders are tried wherever a moment survives, and the relaxation keeps the starting symmetry unless such an order lowers it. All this is at 0 K, for perfectly ordered crystals, without zero-point energy, spin–orbit coupling, a Hubbard U or long-range dispersion forces.", "caveats": ["Its PAW files were made for PBE, and in tests two programs' LDA formation energies typically differed by 0.01 eV per atom, and by 0.02 in oxides."]}, "values": {"volume_Å3_per_atom": 11.97, "density_g_per_cm3": 5.74, "formation_energy_eV_per_atom": -2.61, "band_gap_eV": 2.83, "least_direct_gap_eV": 2.97, "magnetic_order": "none"}, "structure": {"cell": {"a": 5.637, "b": 7.804, "c": 5.442}, "sites": [["Ca", "4c", 0.0569, 0.25, 0.484], ["Sn", "4a", 0, 0, 0], ["O", "4c", 0.4571, 0.25, 0.6098], ["O", "8d", 0.1997, 0.5575, 0.6956]], "relaxed_in": "LDA", "starting_structure": "a measured one from the Crystallography Open Database", "before_relaxation": {"space_group": "Pnma", "cell": {"a": 5.681, "b": 7.906, "c": 5.532}, "sites": [["Ca", "4c", 0.0509, 0.25, 0.4869], ["Sn", "4a", 0, 0, 0], ["O", "4c", 0.4615, 0.25, 0.5994], ["O", "8d", 0.2019, 0.5514, 0.6992]]}}, "measured": ["Measured at an unlisted temperature: a = 5.681 Å, b = 7.906 Å and c = 5.532 Å (Vegas et al., Acta Crystallographica B, 1986; COD 9015404). The relaxed volume is 3.6% smaller. In the measured cell, the relaxed fractional coordinates put every atom within 0.07 Å of its measured place."], "notes_on_the_results": {"notes": ["Relaxed CaSnO₃: space group Pnma, 20 atoms in the primitive cell, 11.97 Å³ per atom, 5.74 g/cm³", "Neighbours: Ca has 8 O at 2.28 to 2.78 Å [1 more O at 3.28 Å]. Sn has 6 O at 2.05 Å [SnO₆ octahedron]. O1 has 2 Sn at 2.05 Å (143° apart) and 2 Ca at 2.28 and 2.36 Å. O2 has 2 Sn at 2.05 Å (146° apart) and 3 Ca (1 at 2.30, 1 at 2.57 and 1 at 2.78 Å). The shortest Ca–Sn distance is 3.17 Å, Ca–Ca 3.80 Å and Sn–Sn 3.90 Å.", "Formation energy: −2.610 eV per atom, from fcc Ca (space group Fm-3m), white Sn (space group I4_1/amd; LDA puts this form 18 meV per atom lower than grey Sn) and O₂ molecules.", "Magnetism: no moments survive from a start with parallel spins.", "Band gap (LDA): 2.83 eV, indirect, from the zone-boundary point k = (0.5, 0, 0.5) to Γ. The least direct gap is 2.97 eV, at Γ. Here k is in the reciprocal axes of the conventional cell."]}, "run_times": {"this_calculation": ["LDA single point, 2 runs (20 atoms): 16 s (180 k-points) and 29 s (36 k-points, spin-polarised) on 4 vCPUs.", "LDA relaxation (20 atoms, 36 k-points, 5 steps): 18 s on 4 vCPUs (Intel Xeon).", "LDA single point with band energies, 2 runs (20 atoms, 36 k-points): 10 s (bands at 8 k-points) and 16 s (bands at 71 k-points) on 4 vCPUs (AMD EPYC).", "Together these used 5.9 vCPU-minutes."]}}